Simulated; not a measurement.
{"formula": "CaAgTaS4", "space_group": "Cmcm", "property": "orbital make-up of the electronic states", "method": {"name": "r²SCAN+rVV10, with Löwdin's projections of the states", "program": "our DFT code", "known_error": "In our tests on 61 crystals, our DFT code and VASP agreed within 0.05 eV on a centre and 1 point on a share nine times in ten, but another choice of orbitals often changes a share by 10 to 60% of itself, and typically moves a centre by 0.1 eV, or by 0.3 for an early metal's d and 0.7 for a metal's p."}, "notes": ["Our DFT code projects the states on free atoms' orbitals, made orthogonal by Löwdin's method, and our own script averages over energy, so counts and shares are approximate.", "A shell's centre is the mean energy of the middle 80% of its filled states, over all its element's atoms, and its marks are the means around their 10% and 90% points. Its count includes its share of the bonds, so a formally empty shell has one too.", "Energies are from the valence-band top, and states are counted down to −12 eV, or −17 for Ta 5d and S 3p. A shell may have gaps between its marks, so its centre is a mean and needn't be a level. Weight in a distant band can pull a mark far out, and the centre too.", "The shares of the highest filled and the lowest empty state are means over any states that are degenerate with them. Those within 0.3 eV can differ, since a flatter band nearby can outweigh that state.", "The rest of the states lies in shells that aren't named, such as most elements' outer s, or in no orbital, as between the atoms. Most metals' empty p shells aren't projected on, so their neighbours' counts and shares take in part of that weight.", "The empty d shell of Ca is projected on for the shares, and not for the counts.", "The d shell of Ca is wide enough to take in part of the neighbours' states, so its weight in the filled states can be too high.", "These states are calculated without spin–orbit coupling, which would split Ta 5d.", "The remaining notes are on the crystal's structure and ground state.", "r²SCAN+rVV10 puts Cu's and Ag's filled d levels too high, so such a compound's gap is typically 0.6 to 1.1 eV too narrow, and can close."], "structure": {"cell": {"a": 7.614, "b": 11.289, "c": 8.081}, "sites": [["Ag", "4c", 0, 0.3631, 0.25], ["Ca", "4a", 0, 0, 0], ["Ta", "4c", 0, 0.6385, 0.25], ["S", "8f", 0, 0.2487, 0.521], ["S", "8g", 0.2473, 0.5191, 0.25]], "relaxed_in": "r²SCAN+rVV10", "starting_structure": "a calculated one from the Alexandria database"}, "values": {"filled_shells": {"Ag 4d": {"electrons_per_atom": 9.8, "centre_eV": -2.95, "lower_mark_eV": -4.0, "upper_mark_eV": -0.9}, "Ta 5d": {"electrons_per_atom": 3.6, "centre_eV": null, "lower_mark_eV": null, "upper_mark_eV": -1.2}, "S 3p": {"electrons_per_atom": 4.8, "centre_eV": -2.32, "lower_mark_eV": -4.0, "upper_mark_eV": -0.6}}, "shares_within_0.3_eV_of_the_valence_band_top_percent": {"S 3p": 75, "Ag 4d": 20, "Ca 3d": 2, "Ta 5d": 1, "the rest": 2}, "shares_within_0.3_eV_of_the_conduction_band_bottom_percent": {"Ta 5d": 62, "S 3p": 13, "Ca 3d": 5, "Ag 4d": 1, "the rest": 19}, "shares_of_the_highest_filled_state_percent": {"S 3p": 77, "Ag 4d": 19, "Ca 3d": 2, "the rest": 2}, "shares_of_the_lowest_empty_state_percent": {"Ta 5d": 63, "S 3p": 9, "Ca 3d": 4, "Ag 4d": 1, "the rest": 23}}, "ground_state": {"method": "r²SCAN+rVV10", "program": "our DFT code", "energy_above_hull_meV_per_atom": 78, "magnetic_order": "none"}, "notes_on_the_results": {"notes": ["Part of Ta 5d lies far down, among the s bands, which pull its lower mark down to −8.9 eV, and can pull its centre too, which comes out at −3.12 eV, so neither is given as a value."]}, "run_times": {"this_property": ["Our DFT code, r²SCAN+rVV10 single point with density of states, 2 runs (14 atoms, 48 k-points, 567-point k-mesh for the density of states): 21 to 22 s each on 16 vCPUs (AMD EPYC).", "Of these, the runs added for the analysis of the shells (methods run: r²SCAN+rVV10) used 5.6 vCPU-minutes.", "Of these, the runs added for the analysis of the band edges (methods run: r²SCAN+rVV10) used 5.9 vCPU-minutes.", "A calculation may also rest on runs that weren't added for it."]}}